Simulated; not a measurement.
{"material": "monolayer GaSe on PdBi₂", "family": "contacts to monolayer semiconductors", "design": {"channel": "GaSe", "contact": "PdBi2", "face": null}, "system": "monolayer GaSe on PdBi₂", "channel": "GaSe", "contact": "PdBi₂", "contact_structure": "β", "contact_face": "(001)", "method": "One unstrained sheet on a slab of the contact, relaxed in r²SCAN+rVV10 by our DFT code, with 0.1 eV of Gaussian smearing, from a structure that the learned potential PET-MAD had chosen and relaxed. The free sheet's HSE06 band edges, with spin–orbit shifts from r²SCAN in VASP, are placed by the electrostatic potential at the sheet's innermost atoms. The values are the cells' weighted mean.", "check_against_measurements": {"summary": "Against published spectra of 18 monolayers on clean conductors (such as those of Bruix et al.), hole barriers were 0.20 eV off (root mean square, and 0.64 at worst), and the change from one channel to another 0.13 eV off, while three monolayer transistors' electron barriers (Xing et al. and Liu et al.) were 0.16 to 0.63 eV under the calculated ones. The change from one contact to another is much less sure: in those spectra it was 0.23 eV off, no better than predicting no change (0.20), and in devices, mostly of thicker flakes that were calculated as one sheet, it was 0.34 eV off against 0.42, a gain that rests on one laboratory's series, with only 5 of 14 large calculated changes measured at half their size or more. One more measured contact gave no result, as its relaxation didn't settle. A later comparison, with one spectrum each of MoSSe, WSSe, PtTe₂, phosphorene, arsenene and PbI₂ (such as that of Sakano et al.), was worse: their hole barriers were 0.38 eV off (0.73 for phosphorene), and a change of channel 0.41 eV, against 0.73 for predicting none. Beyond those, only the dichalcogenides of Mo and W, PtSe₂, InSe and GaSe were compared. The other properties, the metallic compounds and most of the other contacts weren't.", "properties": {"electron barrier": {"bar": "missed, with an error of 0.23 eV in a change of contact in spectra, against 0.20 for predicting no change, though it met the bar in devices and, over all the spectra, for a change of channel", "least_change_taken_as_resolved": "0.45 eV"}, "hole barrier": {"bar": "missed, with an error of 0.23 eV in a change of contact in spectra, against 0.20 for predicting no change, though it met the bar in devices and, over all the spectra, for a change of channel", "least_change_taken_as_resolved": "0.45 eV"}}, "failed": {"a barrier's change between two contacts, against spectra": "an error in a change of 0.23 eV, against a bar of 0.40 and 0.20 for predicting no change, though it beat that against devices"}}, "limits": "This is an ideal, clean and static contact to an undoped sheet, unlike a metal that is evaporated straight onto one. The free sheet's edges are moved rigidly, which leaves out the contact's screening of the gap and the mixing of their states. Barriers read from transistors can be far lower. Only pure Fe, Co and Ni have spin, and no charge density wave is looked for, though a contact's free top layer can relax into one. The sheet can shift one thin slab's work function by up to about 0.3 eV.", "definitions": "The electron barrier is the sheet's conduction edge less the Fermi level, and the hole barrier the Fermi level less its valence edge. The spacing is between the two facing planes of atoms. The work of separation parts the two without letting either relax.", "free_sheet": {"structure": "GaSe type", "lattice_A": [3.75, 3.75], "ionisation_energy_eV": 6.312, "electron_affinity_eV": 3.324}, "values": {"electron_barrier_eV": 0.513, "hole_barrier_eV": 2.475, "work_function_of_slab_underside_eV": 3.803, "vacuum_level_change_on_adding_sheet_eV": 0.048, "rigid_work_of_separation_J_per_m2": 0.27, "spacing_between_outer_planes_A": 3.643}, "cells": [{"contact_thickness": "2 layers", "contact_strains": [0.0212, -0.0174], "area_A2": 170.52, "weight": 1, "values": {"electron_barrier_eV": 0.513, "hole_barrier_eV": 2.475, "work_function_of_slab_underside_eV": 3.803, "vacuum_level_change_on_adding_sheet_eV": 0.048, "rigid_work_of_separation_J_per_m2": 0.27, "spacing_between_outer_planes_A": 3.643}, "largest_force_eV_per_A": 0.028, "structure_from_learned_potential": {"cell_A": [[-1.875, 9.743, 0.0], [-16.876, -3.248, 0.0], [0.0, 0.0, 32.482]], "symbols": ["Ga", "Ga", "Se", "Se", "Ga", "Ga", "Se", "Se", "Ga", "Ga", "Se", "Se", "Ga", "Ga", "Se", "Se", "Ga", "Ga", "Se", "Se", "Ga", "Ga", "Se", "Se", "Ga", "Ga", "Se", "Se", "Ga", "Ga", "Se", "Se", "Ga", "Ga", "Se", "Se", "Ga", "Ga", "Se", "Se", "Ga", "Ga", "Se", "Se", "Ga", "Ga", "Se", "Se", "Ga", "Ga", "Se", "Se", "Ga", "Ga", "Se", "Se", "Bi", "Bi", "Bi", "Bi", "Bi", "Bi", "Bi", "Bi", "Bi", "Bi", "Bi", "Bi", "Bi", "Bi", "Bi", "Pd", "Pd", "Pd", "Pd", "Pd", "Pd", "Pd", "Pd", "Pd", "Pd", "Pd", "Pd", "Pd", "Pd", "Pd", "Bi", "Bi", "Bi", "Bi", "Bi", "Bi", "Bi", "Bi", "Bi", "Bi", "Bi", "Bi", "Bi", "Bi", "Bi", "Bi", "Bi", "Bi", "Bi", "Bi", "Bi", "Bi", "Bi", "Bi", "Bi", "Bi", "Bi", "Bi", "Bi", "Bi", "Pd", "Pd", "Pd", "Pd", "Pd", "Pd", "Pd", "Pd", "Pd", "Pd", "Pd", "Pd", "Pd", "Pd", "Pd", "Bi", "Bi", "Bi", "Bi", "Bi", "Bi", "Bi", "Bi", "Bi", "Bi", "Bi", "Bi", "Bi", "Bi", "Bi"], "positions_A": [[-22.698, 1.557, 24.294], [-22.697, 1.562, 21.847], [-22.703, 3.723, 25.457], [-22.704, 3.721, 20.654], [-24.575, 4.802, 24.281], [-24.58, 4.803, 21.831], [-24.568, 6.963, 25.46], [-24.564, 6.97, 20.65], [-18.947, 1.556, 24.306], [-18.944, 1.561, 21.86], [-18.956, 3.725, 25.465], [-18.954, 3.725, 20.682], [-20.831, 4.807, 24.29], [-20.838, 4.813, 21.84], [-20.824, 6.968, 25.465], [-20.818, 6.978, 20.657], [-22.698, 8.048, 24.293], [-22.696, 8.049, 21.845], [-22.7, 10.214, 25.461], [-22.69, 10.223, 20.679], [-15.19, 1.55, 24.322], [-15.182, 1.544, 21.878], [-15.199, 3.721, 25.476], [-15.199, 3.708, 20.699], [-17.076, 4.803, 24.307], [-17.079, 4.803, 21.858], [-17.073, 6.968, 25.474], [-17.069, 6.965, 20.673], [-18.948, 8.048, 24.302], [-18.947, 8.045, 21.853], [-18.948, 10.213, 25.474], [-18.934, 10.222, 20.695], [-11.437, 1.545, 24.313], [-11.429, 1.536, 21.868], [-11.441, 3.717, 25.468], [-11.448, 3.702, 20.692], [-13.321, 4.8, 24.31], [-13.321, 4.796, 21.863], [-13.314, 6.966, 25.474], [-13.323, 6.952, 20.669], [-15.193, 8.044, 24.31], [-15.191, 8.034, 21.862], [-15.188, 10.209, 25.482], [-15.184, 10.204, 20.695], [-7.691, 1.548, 24.294], [-7.686, 1.543, 21.847], [-7.694, 3.716, 25.457], [-7.692, 3.714, 20.674], [-9.57, 4.801, 24.295], [-9.568, 4.799, 21.849], [-9.567, 6.967, 25.458], [-9.576, 6.956, 20.654], [-11.444, 8.046, 24.293], [-11.445, 8.038, 21.844], [-11.435, 10.207, 25.47], [-11.438, 10.206, 20.668], [-14.738, 3.922, 17.1], [-11.366, 4.575, 17.122], [-7.994, 5.215, 17.152], [-4.621, 5.857, 17.155], [-1.241, 6.501, 17.146], [-14.132, 0.655, 17.12], [-10.747, 1.307, 17.144], [-7.371, 1.952, 17.153], [-4.002, 2.59, 17.143], [-0.633, 3.233, 17.11], [-13.498, -2.582, 17.149], [-10.113, -1.928, 17.151], [-6.748, -1.288, 17.168], [-3.388, -0.652, 17.164], [-0.01, -0.005, 17.154], [-16.136, 1.953, 15.405], [-12.724, 2.6, 15.408], [-9.361, 3.254, 15.428], [-5.998, 3.903, 15.435], [-2.642, 4.556, 15.423], [-15.489, -1.322, 15.411], [-12.117, -0.652, 15.419], [-8.736, 0.003, 15.428], [-5.381, 0.636, 15.428], [-2.017, 1.266, 15.416], [-16.767, 5.224, 15.418], [-13.365, 5.897, 15.41], [-9.979, 6.529, 15.422], [-6.626, 7.158, 15.431], [-3.25, 7.804, 15.43], [-14.745, 3.92, 13.688], [-11.361, 4.575, 13.685], [-7.991, 5.212, 13.68], [-4.628, 5.854, 13.679], [-1.256, 6.503, 13.678], [-14.126, 0.655, 13.679], [-10.74, 1.311, 13.674], [-7.374, 1.958, 13.679], [-4.011, 2.594, 13.684], [-0.638, 3.237, 13.686], [-13.499, -2.585, 13.66], [-10.114, -1.922, 13.666], [-6.745, -1.285, 13.666], [-3.382, -0.656, 13.667], [-0.008, -0.001, 13.662], [-13.376, 5.846, 10.47], [-10.001, 6.496, 10.47], [-6.625, 7.145, 10.47], [-3.25, 7.795, 10.47], [-16.751, 5.196, 10.47], [-12.751, 2.598, 10.47], [-9.376, 3.248, 10.47], [-6.0, 3.897, 10.47], [-2.625, 4.547, 10.47], [-16.126, 1.949, 10.47], [-12.126, -0.65, 10.47], [-8.751, 0.0, 10.47], [-5.375, 0.65, 10.47], [-2.0, 1.299, 10.47], [-15.501, -1.299, 10.47], [-14.751, 3.897, 8.721], [-11.376, 4.547, 8.721], [-8.001, 5.196, 8.721], [-4.625, 5.846, 8.721], [-1.25, 6.496, 8.721], [-14.126, 0.65, 8.721], [-10.751, 1.299, 8.721], [-7.376, 1.949, 8.721], [-4.0, 2.598, 8.721], [-0.625, 3.248, 8.721], [-13.501, -2.598, 8.721], [-10.126, -1.949, 8.721], [-6.75, -1.299, 8.721], [-3.375, -0.65, 8.721], [0.0, 0.0, 8.721], [-13.376, 5.846, 7.0], [-10.001, 6.496, 7.0], [-6.625, 7.145, 7.0], [-3.25, 7.795, 7.0], [-16.751, 5.196, 7.0], [-12.751, 2.598, 7.0], [-9.376, 3.248, 7.0], [-6.0, 3.897, 7.0], [-2.625, 4.547, 7.0], [-16.126, 1.949, 7.0], [-12.126, -0.65, 7.0], [-8.751, 0.0, 7.0], [-5.375, 0.65, 7.0], [-2.0, 1.299, 7.0], [-15.501, -1.299, 7.0]]}, "structure_after_dft": {"cell_A": [[-1.875, 9.743, 0.0], [-16.876, -3.248, 0.0], [0.0, 0.0, 32.482]], "symbols": ["Ga", "Ga", "Se", "Se", "Ga", "Ga", "Se", "Se", "Ga", "Ga", "Se", "Se", "Ga", "Ga", "Se", "Se", "Ga", "Ga", "Se", "Se", "Ga", "Ga", "Se", "Se", "Ga", "Ga", "Se", "Se", "Ga", "Ga", "Se", "Se", "Ga", "Ga", "Se", "Se", "Ga", "Ga", "Se", "Se", "Ga", "Ga", "Se", "Se", "Ga", "Ga", "Se", "Se", "Ga", "Ga", "Se", "Se", "Ga", "Ga", "Se", "Se", "Bi", "Bi", "Bi", "Bi", "Bi", "Bi", "Bi", "Bi", "Bi", "Bi", "Bi", "Bi", "Bi", "Bi", "Bi", "Pd", "Pd", "Pd", "Pd", "Pd", "Pd", "Pd", "Pd", "Pd", "Pd", "Pd", "Pd", "Pd", "Pd", "Pd", "Bi", "Bi", "Bi", "Bi", "Bi", "Bi", "Bi", "Bi", "Bi", "Bi", "Bi", "Bi", "Bi", "Bi", "Bi", "Bi", "Bi", "Bi", "Bi", "Bi", "Bi", "Bi", "Bi", "Bi", "Bi", "Bi", "Bi", "Bi", "Bi", "Bi", "Pd", "Pd", "Pd", "Pd", "Pd", "Pd", "Pd", "Pd", "Pd", "Pd", "Pd", "Pd", "Pd", "Pd", "Pd", "Bi", "Bi", "Bi", "Bi", "Bi", "Bi", "Bi", "Bi", "Bi", "Bi", "Bi", "Bi", "Bi", "Bi", "Bi"], "positions_A": [[-22.698, 1.553, 24.267], [-22.702, 1.56, 21.837], [-22.705, 3.718, 25.423], [-22.706, 3.721, 20.662], [-24.577, 4.799, 24.256], [-24.584, 4.802, 21.822], [-24.568, 6.959, 25.424], [-24.567, 6.969, 20.654], [-18.946, 1.555, 24.289], [-18.947, 1.56, 21.861], [-18.958, 3.723, 25.44], [-18.954, 3.723, 20.692], [-20.83, 4.805, 24.27], [-20.838, 4.811, 21.838], [-20.827, 6.966, 25.435], [-20.817, 6.977, 20.668], [-22.697, 8.047, 24.267], [-22.698, 8.05, 21.834], [-22.703, 10.211, 25.43], [-22.692, 10.225, 20.685], [-15.19, 1.547, 24.301], [-15.188, 1.545, 21.874], [-15.198, 3.717, 25.449], [-15.205, 3.707, 20.708], [-17.075, 4.801, 24.291], [-17.081, 4.804, 21.86], [-17.072, 6.965, 25.45], [-17.072, 6.964, 20.687], [-18.946, 8.046, 24.286], [-18.948, 8.046, 21.855], [-18.948, 10.21, 25.448], [-18.939, 10.219, 20.705], [-11.437, 1.541, 24.287], [-11.434, 1.534, 21.859], [-11.44, 3.71, 25.437], [-11.453, 3.698, 20.696], [-13.32, 4.794, 24.287], [-13.324, 4.793, 21.857], [-13.314, 6.96, 25.443], [-13.329, 6.949, 20.679], [-15.194, 8.041, 24.289], [-15.195, 8.036, 21.858], [-15.186, 10.205, 25.451], [-15.19, 10.204, 20.7], [-7.69, 1.544, 24.266], [-7.689, 1.542, 21.835], [-7.694, 3.71, 25.424], [-7.697, 3.711, 20.677], [-9.57, 4.795, 24.27], [-9.573, 4.796, 21.84], [-9.567, 6.96, 25.426], [-9.581, 6.952, 20.658], [-11.445, 8.039, 24.269], [-11.448, 8.034, 21.836], [-11.433, 10.201, 25.434], [-11.441, 10.201, 20.673], [-14.734, 3.924, 16.989], [-11.364, 4.586, 17.024], [-8.006, 5.21, 17.052], [-4.628, 5.852, 17.049], [-1.244, 6.501, 17.03], [-14.138, 0.654, 17.007], [-10.743, 1.306, 17.039], [-7.362, 1.958, 17.055], [-4.003, 2.583, 17.045], [-0.643, 3.225, 16.999], [-13.488, -2.588, 17.047], [-10.098, -1.909, 17.049], [-6.74, -1.284, 17.081], [-3.393, -0.671, 17.068], [-0.017, -0.005, 17.05], [-16.148, 1.955, 15.276], [-12.703, 2.594, 15.283], [-9.376, 3.242, 15.298], [-5.992, 3.911, 15.303], [-2.653, 4.565, 15.29], [-15.478, -1.344, 15.285], [-12.132, -0.652, 15.288], [-8.713, 0.025, 15.3], [-5.375, 0.636, 15.311], [-2.043, 1.24, 15.295], [-16.777, 5.24, 15.285], [-13.348, 5.926, 15.286], [-9.972, 6.543, 15.3], [-6.648, 7.142, 15.305], [-3.243, 7.796, 15.295], [-14.734, 3.923, 13.582], [-11.361, 4.578, 13.562], [-8.003, 5.202, 13.561], [-4.633, 5.85, 13.558], [-1.249, 6.501, 13.549], [-14.135, 0.653, 13.562], [-10.737, 1.304, 13.551], [-7.36, 1.961, 13.56], [-4.006, 2.588, 13.558], [-0.645, 3.226, 13.577], [-13.491, -2.588, 13.53], [-10.096, -1.91, 13.545], [-6.738, -1.285, 13.536], [-3.394, -0.673, 13.545], [-0.019, -0.007, 13.54], [-13.376, 5.846, 10.612], [-10.001, 6.496, 10.612], [-6.625, 7.145, 10.612], [-3.25, 7.795, 10.612], [-16.751, 5.196, 10.612], [-12.751, 2.598, 10.612], [-9.376, 3.248, 10.612], [-6.0, 3.897, 10.612], [-2.625, 4.547, 10.612], [-16.126, 1.949, 10.612], [-12.126, -0.65, 10.612], [-8.751, 0.0, 10.612], [-5.375, 0.65, 10.612], [-2.0, 1.299, 10.612], [-15.501, -1.299, 10.612], [-14.751, 3.897, 8.866], [-11.376, 4.547, 8.866], [-8.001, 5.196, 8.866], [-4.625, 5.846, 8.866], [-1.25, 6.496, 8.866], [-14.126, 0.65, 8.866], [-10.751, 1.299, 8.866], [-7.376, 1.949, 8.866], [-4.0, 2.598, 8.866], [-0.625, 3.248, 8.866], [-13.501, -2.598, 8.866], [-10.126, -1.949, 8.866], [-6.75, -1.299, 8.866], [-3.375, -0.65, 8.866], [0.0, 0.0, 8.866], [-13.376, 5.846, 7.125], [-10.001, 6.496, 7.125], [-6.625, 7.145, 7.125], [-3.25, 7.795, 7.125], [-16.751, 5.196, 7.125], [-12.751, 2.598, 7.125], [-9.376, 3.248, 7.125], [-6.0, 3.897, 7.125], [-2.625, 4.547, 7.125], [-16.126, 1.949, 7.125], [-12.126, -0.65, 7.125], [-8.751, 0.0, 7.125], [-5.375, 0.65, 7.125], [-2.0, 1.299, 7.125], [-15.501, -1.299, 7.125]]}}], "notes_on_the_results": {"notes": ["the contact's top layer has distorted, by up to 0.08 Å, as in a charge density wave that fits this cell or by the sheet's pull, while the slab's bottom was held flat, so the barriers and the step in the vacuum level include any change that this makes in the contact"]}, "run_times": ["starting structure from the learned potential PET-MAD (146 atoms): 34 s on 16 vCPUs (AMD EPYC).", "r²SCAN+rVV10 relaxation in our DFT code (146 atoms): 1,931 s on 60 vCPUs (Intel Xeon).", "r²SCAN+rVV10 single point in our DFT code (146 atoms): 337 s on 60 vCPUs (AMD EPYC).", "r²SCAN+rVV10 single points on the whole and its two parts in our DFT code (146 atoms): 339 s on 60 vCPUs (AMD EPYC)."]}